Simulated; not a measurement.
{"material": "amorphous Ta₀.₆Si₀.₄O₁.₄N₀.₆ on 4H-SiC", "family": "amorphous insulators on GaN and silicon carbide", "design": {"channel": "4H-SiC", "host": "Ta", "guest": "Si", "share": 0.4, "nitrogen": 0.3}, "what": "one cell of amorphous Ta₀.₆Si₀.₄O₁.₄N₀.₆", "formula": "Ta21N21O49Si14", "method": "Quenched from the melt with the learned potential PET-MAD, which also gave the vibrations, and relaxed with its cell in r²SCAN (our DFT code). The gap with vibrations is from one snapshot, so its difference from the gap at rest is noisy. A gap is at Γ. It passes over one filled level for every 20 anions, and up to as many empty ones that are spread over fewer than ten atoms. The optical permittivity is from r²SCAN in VASP.", "check_against_measurements": {"summary": "Barriers for holes were compared with 18 photoemission values from three groups, mostly of simple oxides on GaN. A change of insulator within one group's values was 0.63 eV off, against 1.03 eV for predicting no change, but among the metal oxides alone it was hardly better than predicting no change. Barriers for electrons failed the same check (1.6 eV off, no better than no change), and oxynitrides, the interface's own dipole and the other properties are unchecked.", "properties": {"barrier for holes": {"bar": "missed, with an error in a change of 0.63 eV, where 0.5 was allowed and predicting no change gives 1.03", "least_change_taken_as_resolved": "0.65 eV"}}, "failed": {"barrier for electrons": "an error in a change of 1.63 eV, against a bar of 0.50 and 1.60 for predicting no change"}}, "known_limit": "Against 12 measured cases on GaN and SiC, ten of this method's conduction edges were within about 0.8 eV, as often high as low. MgO's was about 3 eV too low, and that of an oxide of Al and Ti 1.5 eV too high. So a change in the barrier for electrons between insulators was no better than predicting none.", "caveats": ["By our own rule, a cell is partly crystallised if its cations' strongest Bragg peak is over half a perfect crystal's. Glassy ones have 0.15 to 0.4 of it, and some lie between.", "The hybrid's gaps of these glasses can miss those of real films by about 2 eV either way. Silica's is 9.9 eV against a measured 8.9 (Afanas'ev and Stesmans, 2000), and MgO's barriers on GaN are 2.3 eV for holes and 0.1 for electrons, against a measured 1.2 and 2.8 (Supardan and colleagues, 2019)."], "quench_ps": 14.1, "partly_crystallised": false, "density_g_cm3": 6.035, "optical_permittivity_zz": 4.211, "gap_ev": {"r2scan": 2.928, "hse06": 3.781, "dielectric_dependent_pbe0": 4.436, "dielectric_dependent_pbe0_with_vibrations": 4.162}, "cations": {"Si": {"anions_around": 4.071, "median_bond_angstrom": 1.645}, "Ta": {"anions_around": 5.524, "median_bond_angstrom": 1.963}}, "largest_force_left_ev_angstrom": 0.046, "structure_from_learned_potential": {"lattice_angstrom": [[11.326, 0.0, 0.0], [0.0, 11.326, 0.0], [0.0, 0.0, 11.326]], "sites_fractional": [["O", 0.8977, 0.3455, 0.0979], ["Si", 0.1006, 0.5362, 0.3453], ["Ta", 0.9925, 0.9006, 0.052], ["O", 0.1948, 0.5707, 0.2443], ["Si", 0.2167, 0.3873, 0.7636], ["Si", 0.986, 0.1908, 0.3882], ["N", 0.8102, 0.6315, 0.2834], ["O", 0.7607, 0.6503, 0.5997], ["O", 0.7218, 0.6993, 0.8818], ["N", 0.3826, 0.1327, 0.256], ["O", 0.286, 0.5799, 0.0029], ["O", 0.1671, 0.5185, 0.7956], ["O", 0.9728, 0.0472, 0.3932], ["Ta", 0.6083, 0.2957, 0.1186], ["N", 0.6107, 0.2021, 0.2886], ["Ta", 0.9832, 0.8823, 0.7485], ["Si", 0.8483, 0.6976, 0.9629], ["Ta", 0.8352, 0.4981, 0.1822], ["Si", 0.5948, 0.8735, 0.4077], ["Si", 0.5269, 0.0812, 0.2777], ["O", 0.6852, 0.1476, 0.7267], ["O", 0.5534, 0.5397, 0.567], ["O", 0.0222, 0.04, 0.6894], ["N", 0.088, 0.7821, 0.6772], ["N", 0.5065, 0.4363, 0.7834], ["Si", 0.5766, 0.7146, 0.9059], ["Ta", 0.1782, 0.7417, 0.528], ["O", 0.2923, 0.1392, 0.5146], ["O", 0.8727, 0.8012, 0.4522], ["Ta", 0.7033, 0.3105, 0.3841], ["N", 0.7067, 0.402, 0.2342], ["O", 0.0079, 0.8647, 0.2545], ["O", 0.5344, 0.949, 0.7287], ["O", 0.2901, 0.3373, 0.8781], ["O", 0.1387, 0.7707, 0.9504], ["Ta", 0.0525, 0.1492, 0.8132], ["O", 0.3488, 0.3242, 0.3894], ["Ta", 0.3291, 0.5222, 0.1522], ["Ta", 0.6066, 0.2964, 0.6958], ["O", 0.6, 0.2886, 0.5342], ["O", 0.321, 0.6813, 0.6445], ["O", 0.7195, 0.1756, 0.0835], ["N", 0.1613, 0.948, 0.0879], ["Ta", 0.3686, 0.1926, 0.9078], ["Ta", 0.3231, 0.9987, 0.4349], ["N", 0.3012, 0.4055, 0.6381], ["N", 0.7189, 0.4342, 0.7133], ["O", 0.1822, 0.0427, 0.3043], ["O", 0.6992, 0.8709, 0.3049], ["Ta", 0.1255, 0.6026, 0.9341], ["O", 0.458, 0.3818, 0.1955], ["O", 0.0796, 0.2323, 0.4884], ["N", 0.8959, 0.1777, 0.8611], ["O", 0.0714, 0.6459, 0.4362], ["O", 0.1121, 0.2919, 0.7367], ["Ta", 0.6514, 0.4906, 0.8774], ["O", 0.6608, 0.8539, 0.5336], ["Si", 0.5807, 0.0699, 0.7898], ["Ta", 0.8768, 0.1872, 0.0258], ["O", 0.745, 0.4557, 0.4706], ["O", 0.8747, 0.7706, 0.098], ["O", 0.363, 0.8937, 0.5607], ["Ta", 0.8428, 0.7879, 0.2849], ["N", 0.5162, 0.6898, 0.7661], ["N", 0.51, 0.9976, 0.4019], ["N", 0.3449, 0.8714, 0.2738], ["N", 0.4771, 0.1825, 0.7808], ["O", 0.1524, 0.4373, 0.4331], ["O", 0.6087, 0.0355, 0.9262], ["O", 0.3026, 0.6881, 0.4219], ["Si", 0.3597, 0.2845, 0.2496], ["Ta", 0.4312, 0.5407, 0.6754], ["Ta", 0.2329, 0.3088, 0.5053], ["O", 0.4701, 0.2246, 0.039], ["O", 0.9592, 0.6244, 0.9031], ["N", 0.6631, 0.3638, 0.9706], ["O", 0.5171, 0.756, 0.3942], ["O", 0.5459, 0.8278, 0.986], ["N", 0.3798, 0.0042, 0.0097], ["N", 0.421, 0.6378, 0.2132], ["O", 0.8374, 0.8571, 0.674], ["O", 0.0307, 0.235, 0.2605], ["N", 0.2296, 0.0986, 0.8555], ["Ta", 0.2299, 0.9421, 0.9271], ["Si", 0.7834, 0.7867, 0.5636], ["Si", 0.5278, 0.9662, 0.0229], ["Ta", 0.4255, 0.8214, 0.7022], ["N", 0.9175, 0.0353, 0.0902], ["O", 0.7962, 0.571, 0.0354], ["O", 0.0525, 0.9751, 0.893], ["O", 0.9026, 0.8309, 0.9044], ["N", 0.2438, 0.3372, 0.173], ["O", 0.8502, 0.2391, 0.406], ["Si", 0.0735, 0.9551, 0.3508], ["Si", 0.3951, 0.7329, 0.3215], ["N", 0.1613, 0.8931, 0.4557], ["O", 0.5591, 0.9987, 0.1589], ["Si", 0.7019, 0.5214, 0.5874], ["O", 0.327, 0.8471, 0.8256], ["Ta", 0.0808, 0.3356, 0.1311], ["Ta", 0.2981, 0.9928, 0.1753], ["O", 0.0817, 0.4852, 0.0445], ["O", 0.5498, 0.5917, 0.973], ["O", 0.0691, 0.223, 0.0086], ["O", 0.9938, 0.4748, 0.2658]]}, "structure_after_r2scan": {"lattice_angstrom": [[11.442, -0.065, 0.011], [-0.065, 11.259, -0.132], [0.011, -0.132, 11.259]], "sites_fractional": [["O", 0.8977, 0.3418, 0.0988], ["Si", 0.1008, 0.5361, 0.3453], ["Ta", 0.9939, 0.9003, 0.0535], ["O", 0.1961, 0.5637, 0.243], ["Si", 0.2176, 0.3882, 0.7657], ["Si", 0.9863, 0.1915, 0.3889], ["N", 0.8098, 0.6323, 0.2797], ["O", 0.7612, 0.6546, 0.603], ["O", 0.7215, 0.6996, 0.8833], ["N", 0.3834, 0.1343, 0.2606], ["O", 0.2829, 0.5792, 0.0007], ["O", 0.1673, 0.5205, 0.795], ["O", 0.9732, 0.0471, 0.3916], ["Ta", 0.6072, 0.2918, 0.1199], ["N", 0.6101, 0.2041, 0.2903], ["Ta", 0.9846, 0.8844, 0.7466], ["Si", 0.8498, 0.6966, 0.9599], ["Ta", 0.8353, 0.4967, 0.1802], ["Si", 0.5954, 0.8748, 0.4065], ["Si", 0.5255, 0.0821, 0.2814], ["O", 0.6841, 0.1447, 0.7277], ["O", 0.5594, 0.5369, 0.5693], ["O", 0.0278, 0.0406, 0.69], ["N", 0.0916, 0.7843, 0.676], ["N", 0.5132, 0.4369, 0.7847], ["Si", 0.5764, 0.7129, 0.9067], ["Ta", 0.1824, 0.7446, 0.5266], ["O", 0.2916, 0.1432, 0.5131], ["O", 0.8721, 0.8025, 0.4504], ["Ta", 0.7078, 0.3118, 0.386], ["N", 0.7074, 0.4024, 0.236], ["O", 0.0093, 0.8645, 0.2521], ["O", 0.532, 0.947, 0.724], ["O", 0.2938, 0.3409, 0.8786], ["O", 0.1364, 0.7708, 0.9562], ["Ta", 0.0515, 0.151, 0.8188], ["O", 0.3454, 0.3318, 0.389], ["Ta", 0.3288, 0.5203, 0.1482], ["Ta", 0.6119, 0.2954, 0.6986], ["O", 0.6052, 0.2885, 0.5361], ["O", 0.3247, 0.6781, 0.6405], ["O", 0.7158, 0.1709, 0.0831], ["N", 0.1602, 0.9567, 0.0879], ["Ta", 0.3679, 0.195, 0.905], ["Ta", 0.3217, 0.9993, 0.4356], ["N", 0.3015, 0.4033, 0.6407], ["N", 0.7229, 0.4362, 0.7166], ["O", 0.1835, 0.0445, 0.3067], ["O", 0.6996, 0.8712, 0.3032], ["Ta", 0.1237, 0.6021, 0.9358], ["O", 0.4559, 0.3826, 0.1951], ["O", 0.0773, 0.2341, 0.4913], ["N", 0.8927, 0.1713, 0.8611], ["O", 0.0732, 0.6503, 0.4338], ["O", 0.1105, 0.2939, 0.7441], ["Ta", 0.6613, 0.4896, 0.8849], ["O", 0.6617, 0.854, 0.5317], ["Si", 0.5772, 0.0692, 0.7876], ["Ta", 0.8718, 0.1835, 0.0264], ["O", 0.7522, 0.4569, 0.4734], ["O", 0.8759, 0.7678, 0.0961], ["O", 0.3538, 0.8921, 0.5618], ["Ta", 0.8423, 0.7904, 0.2831], ["N", 0.5111, 0.6891, 0.7698], ["N", 0.5107, 0.9982, 0.4042], ["N", 0.3438, 0.8733, 0.2728], ["N", 0.4776, 0.1836, 0.7786], ["O", 0.1497, 0.4401, 0.4354], ["O", 0.6023, 0.0356, 0.9246], ["O", 0.3022, 0.6885, 0.4165], ["Si", 0.3581, 0.2859, 0.2501], ["Ta", 0.4376, 0.5377, 0.6788], ["Ta", 0.2306, 0.312, 0.5052], ["O", 0.4703, 0.2233, 0.0383], ["O", 0.9588, 0.6197, 0.9018], ["N", 0.6655, 0.3586, 0.9722], ["O", 0.5154, 0.7576, 0.3908], ["O", 0.5446, 0.8267, 0.9884], ["N", 0.3775, 0.0025, 0.01], ["N", 0.4176, 0.6404, 0.2059], ["O", 0.8384, 0.8629, 0.6735], ["O", 0.03, 0.2347, 0.2603], ["N", 0.2317, 0.0996, 0.8537], ["Ta", 0.228, 0.9438, 0.9259], ["Si", 0.7835, 0.79, 0.5626], ["Si", 0.5237, 0.9665, 0.0222], ["Ta", 0.4211, 0.8185, 0.7009], ["N", 0.914, 0.0332, 0.0902], ["O", 0.7947, 0.5653, 0.0293], ["O", 0.0542, 0.9757, 0.8939], ["O", 0.9058, 0.8288, 0.9029], ["N", 0.2426, 0.3297, 0.1698], ["O", 0.8515, 0.2384, 0.4064], ["Si", 0.0749, 0.9558, 0.3511], ["Si", 0.394, 0.7354, 0.3179], ["N", 0.1615, 0.8951, 0.4546], ["O", 0.5551, 0.9996, 0.1594], ["Si", 0.7051, 0.5231, 0.5911], ["O", 0.3248, 0.846, 0.8256], ["Ta", 0.0809, 0.333, 0.1303], ["Ta", 0.2981, 0.9948, 0.1758], ["O", 0.0793, 0.4817, 0.0438], ["O", 0.5532, 0.5897, 0.9747], ["O", 0.0665, 0.2178, 0.0056], ["O", 0.9924, 0.4761, 0.2656]]}, "run_times": ["r²SCAN and HSE06 on the channel's crystal in our DFT code (8 atoms): 8 s on 16 vCPUs (Intel Xeon).", "melt, quench and vibrations of the glass with PET-MAD, 6 runs (105 atoms): 1,956 to 2,543 s each on 4 vCPUs (AMD EPYC).", "r²SCAN relaxation of the glass in our DFT code, 6 runs (105 atoms): 209 to 774 s each on 16 vCPUs (Intel Xeon).", "levels of the glass in our DFT code, once with HSE06 and twice with dielectric-dependent PBE0, 6 runs (105 atoms): 257 to 499 s each on 16 vCPUs (Intel Xeon).", "melt and quench of the insulator on the channel with PET-MAD, 10 runs (283 atoms): 594 to 4,422 s each on 16 vCPUs (AMD EPYC, Intel Xeon).", "r²SCAN relaxation of the stack in our DFT code, 10 runs (379 atoms): 228 to 555 s each on 16 vCPUs (Intel Xeon)."]}